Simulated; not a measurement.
{"formula": "Sr2FeO3Cl", "space_group": "P4/nmm", "property": "electronic permittivity and Born charges", "method": {"name": "HSE06 perturbation theory, with the ions held, on the structure from r²SCAN+U (U = 2.5 eV on Fe), in its magnetic order and averaged over that order's domains", "program": "dft", "known_error": "In our tests of HSE06 on 15 magnetic insulators, beside four in which it gave no value or didn't finish, the electronic permittivity was typically 6% from the measured one, and no crystal's mean error was much over 10%, except in two compounds of Eu, whose values were 20 and 51% too high."}, "notes": ["The indices and the reflectance, at normal incidence, hold well below the gap and above the vibrations, and the polarisability is by Clausius and Mossotti's relation. A single permittivity is a mean over directions, and the single index and the reflectance follow from the mean electronic permittivity. The principal indices are listed lowest first, and the birefringence is their spread.", "Tensors have x along a and y in the plane of a and b, and a Born tensor is that of the atom at its site's listed position, with a row for each direction of the field. An element's sites are numbered in the structure's order.", "The structure's stability wasn't tested in HSE06.", "The remaining notes are on the crystal's structure and ground state.", "In our tests on oxides, the gap in r²SCAN with a U missed measured ones by 0.5 eV on average, and was about as often too wide as too narrow.", "r²SCAN+U can choose the wrong magnetic order, or give one to a crystal that really has none."], "structure": {"origin_choice": 2, "cell": {"a": 3.931, "c": 14.375}, "sites": [["Sr", "2c", 0.25, 0.25, 0.0958], ["Sr", "2c", 0.25, 0.25, 0.343], ["Fe", "2c", 0.25, 0.25, 0.7937], ["O", "2c", 0.25, 0.25, 0.9256], ["O", "4f", 0.75, 0.25, 0.2297], ["Cl", "2c", 0.25, 0.25, 0.5764]], "relaxed_in": "r²SCAN+U (U = 2.5 eV on Fe)", "starting_structure": "a measured one from the Crystallography Open Database"}, "values": {"electronic_permittivity": 3.86, "refractive_index": 1.97, "principal_refractive_indices": [1.905, 1.995, 1.995], "birefringence": 0.09, "reflectance_below_the_gap": 0.106, "electronic_polarisability_Å3_per_formula_unit": 12.9, "electronic_permittivity_tensor": [[3.98, 0, 0], [0, 3.98, 0], [0, 0, 3.63]], "born_charges_e": [{"site": "Sr1", "mean": 2.38, "tensor": [[2.36, 0, 0], [0, 2.36, 0], [0, 0, 2.43]]}, {"site": "Sr2", "mean": 2.51, "tensor": [[2.43, 0, 0], [0, 2.43, 0], [0, 0, 2.67]]}, {"site": "Fe", "mean": 3.5, "tensor": [[4.02, 0, 0], [0, 4.02, 0], [0, 0, 2.46]]}, {"site": "O1", "mean": -2.13, "tensor": [[-1.81, 0, 0], [0, -1.81, 0], [0, 0, -2.79]]}, {"site": "O2", "mean": -2.47, "tensor": [[-2.09, 0, 0], [0, -3.67, 0], [0, 0, -1.65]]}, {"site": "Cl", "mean": -1.32, "tensor": [[-1.24, 0, 0], [0, -1.24, 0], [0, 0, -1.48]]}]}, "ground_state": {"method": "r²SCAN+U", "program": "dft", "energy_above_hull_meV_per_atom": 0, "magnetic_order": "antiferromagnetic"}, "run_times": {"this_property": ["HSE06 single point (28 atoms, 16 k-points, spin-polarised): 53 s on 16 vCPUs (AMD EPYC).", "HSE06 DFPT permittivity and Born charges with their ground state (28 atoms, 16 k-points, further k-points of its own for the field's response, spin-polarised): 6.2 min on 32 vCPUs (AMD EPYC).", "Together these used 3.5 vCPU-hours."]}}